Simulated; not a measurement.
{"formula": "Ba7Ag(BO3)6", "space_group": "P-1", "property": "electric field gradients and quadrupole couplings", "method": {"name": "r²SCAN", "program": "dft", "known_error": "In our tests on 74 crystals, none a known magnet or with a U, 83 quadrupole couplings lay typically 10% from the measured ones, but small ones can be far off, and in four salts with nearly degenerate d orbitals Fe's Mössbauer splittings were mostly 1.6 to 3 times too large."}, "notes": ["The gradients are for atoms at rest. Vzz is the tensor's principal value of largest size. A coupling is the size of eQVzz/h, for the isotope's tabulated quadrupole moment Q (Stone, IAEA, INDC(NDS)-0833, 2021). A site's number counts its element's sites in the structure's order.", "The gradients are those of the magnetic state, whose order, uneven filling of the orbitals or slight distortion can give a site a gradient or an asymmetry that the structure's symmetry forbids. Where it makes a site's atoms differ, the largest is given. An NQR line leaves out the hyperfine field of that order, which would split it.", "The remaining notes are on the crystal's structure and ground state.", "r²SCAN can choose the wrong magnetic order, or give one to a crystal that really has none."], "caution": "Some of these results are doubtful; see the notes after them.", "values": {"sites": {"Ag": {"Vzz_1e21_V_per_m2": -10.0, "asymmetry": 0.47}, "Ba1": {"Vzz_1e21_V_per_m2": -10.6, "asymmetry": 0.96, "isotope": "137Ba", "quadrupole_coupling_size_MHz": 60.7, "highest_NQR_line_MHz": 34.7}, "Ba2": {"Vzz_1e21_V_per_m2": -11.8, "asymmetry": 0.73, "isotope": "137Ba", "quadrupole_coupling_size_MHz": 67.6, "highest_NQR_line_MHz": 36.7}, "Ba3": {"Vzz_1e21_V_per_m2": 13.0, "asymmetry": 0.88, "isotope": "137Ba", "quadrupole_coupling_size_MHz": 74.1, "highest_NQR_line_MHz": 41.6}, "Ba4": {"Vzz_1e21_V_per_m2": 11.1, "asymmetry": 0.81, "isotope": "137Ba", "quadrupole_coupling_size_MHz": 63.1, "highest_NQR_line_MHz": 34.9}, "B1": {"Vzz_1e21_V_per_m2": 2.55, "asymmetry": 0.4, "Vzz_axis": "at 89° to its shortest bond (to O)", "isotope": "11B", "quadrupole_coupling_size_MHz": 2.5, "highest_NQR_line_MHz": 1.28}, "B2": {"Vzz_1e21_V_per_m2": 2.61, "asymmetry": 0.1, "Vzz_axis": "at 89° to its shortest bond (to O)", "isotope": "11B", "quadrupole_coupling_size_MHz": 2.56, "highest_NQR_line_MHz": 1.28}, "B3": {"Vzz_1e21_V_per_m2": 2.56, "asymmetry": 0.39, "Vzz_axis": "at 89° to its shortest bond (to O)", "isotope": "11B", "quadrupole_coupling_size_MHz": 2.51, "highest_NQR_line_MHz": 1.29}, "O1": {"Vzz_1e21_V_per_m2": 10.9, "asymmetry": 0.53, "isotope": "17O", "quadrupole_coupling_size_MHz": 6.78, "highest_NQR_line_MHz": 1.94}, "O2": {"Vzz_1e21_V_per_m2": -4.7, "asymmetry": 0.69, "isotope": "17O", "quadrupole_coupling_size_MHz": 2.91, "highest_NQR_line_MHz": 0.811}, "O3": {"Vzz_1e21_V_per_m2": -4.86, "asymmetry": 0.94, "isotope": "17O", "quadrupole_coupling_size_MHz": 3.01, "highest_NQR_line_MHz": 0.802}, "O4": {"Vzz_1e21_V_per_m2": -4.45, "asymmetry": 0.97, "isotope": "17O", "quadrupole_coupling_size_MHz": 2.75, "highest_NQR_line_MHz": 0.732}, "O5": {"Vzz_1e21_V_per_m2": 11.3, "asymmetry": 0.46, "isotope": "17O", "quadrupole_coupling_size_MHz": 7.02, "highest_NQR_line_MHz": 2.03}, "O6": {"Vzz_1e21_V_per_m2": -6.29, "asymmetry": 0.55, "isotope": "17O", "quadrupole_coupling_size_MHz": 3.89, "highest_NQR_line_MHz": 1.11}, "O7": {"Vzz_1e21_V_per_m2": 2.97, "asymmetry": 0.86, "isotope": "17O", "quadrupole_coupling_size_MHz": 1.84, "highest_NQR_line_MHz": 0.497}, "O8": {"Vzz_1e21_V_per_m2": 3.98, "asymmetry": 1.0, "isotope": "17O", "quadrupole_coupling_size_MHz": 2.46, "highest_NQR_line_MHz": 0.652}, "O9": {"Vzz_1e21_V_per_m2": -5.76, "asymmetry": 0.69, "isotope": "17O", "quadrupole_coupling_size_MHz": 3.57, "highest_NQR_line_MHz": 0.993}}}, "structure": {"cell": {"a": 8.102, "b": 8.13, "c": 8.47, "alpha": 106.38, "beta": 105.25, "gamma": 105.46}, "sites": [["Ag", "1a", 0, 0, 0], ["Ba", "1h", 0.5, 0.5, 0.5], ["Ba", "2i", 0.1569, 0.7754, 0.6682], ["Ba", "2i", 0.2338, 0.3409, 0.8431], ["Ba", "2i", 0.3282, 0.8418, 0.2296], ["B", "2i", 0.1198, 0.4371, 0.1904], ["B", "2i", 0.1933, 0.1127, 0.4607], ["B", "2i", 0.4373, 0.1906, 0.1085], ["O", "2i", 0.0147, 0.7389, 0.9265], ["O", "2i", 0.0562, 0.5484, 0.2925], ["O", "2i", 0.0694, 0.9767, 0.3009], ["O", "2i", 0.1942, 0.2885, 0.5082], ["O", "2i", 0.258, 0.0793, 0.9816], ["O", "2i", 0.2933, 0.4922, 0.19], ["O", "2i", 0.3107, 0.0626, 0.5702], ["O", "2i", 0.4476, 0.7167, 0.9565], ["O", "2i", 0.4905, 0.1916, 0.275]], "relaxed_in": "r²SCAN", "starting_structure": "a guess, made by putting other elements into another crystal's structure, and relaxing or resizing it with learned potentials"}, "ground_state": {"method": "r²SCAN", "program": "dft", "energy_above_hull_meV_per_atom": 12, "magnetic_order": "ferromagnetic", "kind_of_order_is_decided_in_this_method": false}, "notes_on_the_results": {"notes": ["By Löwdin's projections, B1's p orbital along the axis of Vzz holds 0.57 electrons, and the two across it 0.65 each on average; B2's p orbital along the axis of Vzz holds 0.56 electrons, and the two across it 0.65 each on average; B3's p orbital along the axis of Vzz holds 0.55 electrons, and the two across it 0.65 each on average. These counts move charge from anions to cations, so they compare only between sites with like neighbours, and to about 0.03 electron. In our tests an imbalance of under 0.2 electron followed the gradient poorly.", "Where the asymmetry is near 1, Vzz's sign and axis say little.", "The remaining notes are on the crystal's structure and ground state.", "The crystal's relaxation began in space group R-3 with 32 atoms in the primitive cell, and didn't keep that symmetry.", "The magnetic order is undecided, since the lowest states are too close to rank with confidence.", "In r²SCAN, a gap as narrow as this crystal's is often half the real one, or less."]}, "run_times": {"this_property": ["r²SCAN single point with electric field gradients (32 atoms, 96 k-points, spin-polarised): 71 s on 16 vCPUs (AMD EPYC).", "r²SCAN single point (32 atoms, 96 k-points, spin-polarised): 1.7 min on 16 vCPUs (AMD EPYC).", "Together these used 46 vCPU-minutes."]}}